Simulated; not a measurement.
{"material": "amorphous SiO₂/largely crystalline HfO₂ with an oxide layer of Li, at 10.9×10¹⁴ cations/cm²", "family": "thinner and thicker dipole layers between amorphous silica and largely crystalline hafnia", "design": {"dopant": "Li", "codopant": null, "share": 50, "cations": 12}, "added_cations_1e14_per_cm2": {"Li": 10.88}, "method": "Learned potentials made this structure. NEP89 quenched the two films, and PET-MAD relaxed them, and then, with every mass set to 25 u, melted the middle of the stack at 5000 K, held it at 3200 K for 4.5 ps, cooled it to 1400 K in 9 ps and then to 100 K, and relaxed it. r²SCAN at 500 eV (PAW, Γ point, dipole correction) then relaxed it for up to 12 steps, towards 0.12 eV/Å. Atoms tagged 0 stayed where the potentials put them, and those tagged 2 moved as one body. The undoped stacks' and crystalline oxides' values were calculated beforehand in the DFT code, with the same PAW files. A threshold shift is the vacuum step of a blank, which is the same stack with a layer of HfO₂, less this stack's. The blank's layer has as many cations as this one. What HSE06 adds to the blank is taken from a blank with eight. No cell was tested for whether bonds still join the silica to the hafnia.", "check_against_measurements": "At this dose the method failed its check. With La, Al and Y, mean shifts from the blank were 0.37 V off, where predicting no shift gives 0.29, though the three came out in the measured order. From the stack with no layer, which wasn't the check's zero, they were 0.20 V off. The measured values were interpolated or scaled from other doses, and the other elements and quantities are unchecked at this one. No measured shift was compared for Li.", "limits": "There is no silicon channel, gate metal or fixed charge, and the layer was put at the interface by hand. The potentials have no explicit long-range electrostatics. PET-MAD's energies favour large dipoles more than r²SCAN's do, so it probably exaggerates differences between layers. The slab's free faces can set its gap. The melt's height is fixed by an assumed volume for each oxide, which the added thickness mostly repeats.", "note": "This is one small glass. Its step scatters from glass to glass by 0.6 to 1.2 V, depending on the layer, so only the mean of many is a prediction. A state's shares are as the DFT code divides it among the atoms, and another division would give other shares.", "zero_of_the_shifts": "The blank only adds HfO₂ to HfO₂, which should shift nothing, yet its vacuum step lies 0.41 ± 0.05 V from that of the stack with no layer, for an unknown cause. So the zero of these shifts is unsure by about that much, and those from the blank were mostly more negative than the measured ones.", "threshold_shift_of_all_cells_V": {"mean": -1.073, "standard_error": 0.085, "cells": 125, "mean_from_the_stack_with_no_layer": -0.671}, "r2SCAN": {"vacuum_step_hafnia_less_silica_eV": -1.177, "slab_gap_eV": 3.669, "highest_filled_state_shares": {"Si": 0.03, "O": 0.94, "Hf": 0.01, "Li": 0.03}, "lowest_empty_state_shares": {"Si": 0.0, "O": 0.39, "Hf": 0.61, "Li": 0.0}, "threshold_shift_V": -0.968, "largest_force_left_eV_per_angstrom": 0.065, "dopants": {"Li": {"effective_coordination_number": 3.07, "oxygen_bond_angstrom": 1.953, "share_of_its_oxygens_on_Si": 0.59, "share_of_its_oxygens_on_Hf": 0.48}}, "Si_O_Si_bridges": 44, "oxygens_on_one_Si": 9, "O_O_bonds": 0}, "structure_from_the_learned_potentials": {"cell_angstrom": [10.5, 10.5, 28.0], "elements": "Si O O Si O O Si O O O O O O O O O O O Si Si O Si O O O O Si Si O O Si O O Si Si O Si O Si Si O O O O Si Si O O O O O O O Si Si O O O Si Si Si O O Si O O O Si O O O Si O Hf Hf O Hf O O O Hf O O Hf O O O O O O Hf Hf Hf O O O O Hf O Hf Hf O O Hf Hf O O Hf O Hf Hf O Hf O Hf O Hf O O O O O Hf O O Hf O O O Hf O O O O O O O O O O O Hf O Hf O O Li Li O Li O Li Li O Li Li Li O Li Li Li Li", "tags": "110110010111001001101111011001000100010100000111100100100011011010001010111222122112212221121211222211121221122221121111221122121121211221221112111111111111111111", "positions_angstrom": [[5.019, 9.458, 11.077], [3.536, 6.542, 9.94], [6.627, 9.704, 5.481], [9.018, 2.085, 11.873], [7.434, 6.119, 12.49], [6.718, 4.893, 7.675], [4.509, 2.993, 8.388], [5.852, 2.966, 9.32], [7.6, 8.615, 7.773], [9.907, 0.72, 12.338], [3.833, 5.711, 12.572], [5.022, 0.282, 11.988], [5.556, 5.339, 5.338], [1.045, 4.351, 5.998], [3.926, 9.742, 9.908], [8.348, 3.036, 8.338], [1.243, 9.675, 5.612], [7.611, 4.726, 10.21], [0.261, 4.392, 11.964], [0.204, 8.68, 6.388], [4.52, 8.077, 11.807], [1.744, 9.885, 14.591], [1.836, 10.411, 12.926], [0.612, 9.499, 10.628], [4.457, 6.346, 7.457], [7.498, 1.848, 12.187], [3.364, 6.916, 11.538], [7.862, 9.688, 6.558], [9.864, 2.401, 6.301], [0.979, 3.801, 10.642], [4.021, 10.445, 8.498], [7.293, 3.114, 5.89], [2.915, 6.08, 5.365], [0.501, 2.324, 9.731], [3.371, 5.82, 8.52], [4.822, 3.277, 6.808], [7.117, 3.914, 8.919], [6.414, 9.142, 10.276], [1.555, 5.878, 6.254], [3.101, 4.359, 13.221], [3.652, 4.265, 8.938], [3.831, 10.454, 5.377], [1.917, 5.953, 7.835], [3.85, 1.557, 8.587], [6.113, 4.17, 6.336], [0.849, 0.221, 11.707], [8.238, 7.253, 10.091], [9.846, 5.7, 11.482], [8.044, 9.481, 17.507], [1.891, 1.73, 6.23], [5.171, 9.845, 7.516], [1.518, 1.445, 10.848], [8.015, 0.734, 7.046], [0.844, 2.901, 6.735], [8.207, 5.948, 11.136], [9.223, 9.119, 5.88], [2.683, 10.059, 7.662], [0.941, 3.118, 8.348], [10.38, 9.931, 9.2], [7.707, 8.647, 9.421], [2.395, 0.167, 6.175], [1.877, 7.294, 11.829], [1.551, 8.338, 14.66], [8.362, 2.306, 6.867], [0.25, 0.906, 8.783], [4.749, 7.971, 5.458], [0.517, 7.113, 5.997], [4.431, 6.442, 5.843], [8.829, 9.783, 9.646], [0.293, 8.938, 7.995], [9.48, 2.314, 10.36], [5.069, 9.499, 5.917], [5.316, 2.44, 16.821], [6.397, 2.309, 18.505], [9.63, 0.348, 16.811], [3.739, 9.123, 20.843], [4.856, 7.375, 21.132], [6.221, 0.372, 22.604], [10.492, 8.95, 17.015], [3.737, 5.628, 20.843], [4.854, 0.374, 21.129], [10.259, 7.377, 19.069], [7.449, 7.101, 18.342], [7.52, 9.117, 22.232], [3.739, 2.126, 20.841], [7.44, 4.167, 18.33], [8.989, 5.621, 20.844], [6.265, 2.118, 20.646], [8.664, 0.368, 22.654], [4.811, 5.52, 16.956], [9.041, 7.506, 17.162], [2.271, 9.122, 22.236], [0.899, 5.661, 18.531], [3.415, 3.876, 22.656], [6.476, 9.038, 13.534], [4.98, 3.837, 19.044], [8.664, 3.866, 22.653], [4.854, 3.877, 21.129], [8.669, 7.37, 22.66], [7.516, 2.117, 22.23], [7.017, 9.383, 15.336], [8.033, 7.518, 15.5], [5.42, 8.933, 16.774], [2.268, 2.124, 22.232], [4.239, 0.375, 16.716], [0.972, 3.874, 22.605], [8.99, 9.117, 20.843], [1.342, 8.923, 18.501], [9.949, 5.627, 17.057], [10.108, 7.369, 21.135], [10.104, 3.869, 21.13], [1.019, 9.113, 20.652], [7.519, 5.618, 22.232], [2.174, 7.112, 18.125], [6.36, 8.932, 18.519], [3.42, 7.376, 22.662], [1.226, 2.289, 18.42], [0.251, 0.429, 18.794], [3.352, 4.118, 14.805], [5.485, 0.392, 18.781], [6.267, 9.116, 20.648], [6.227, 7.37, 22.606], [3.796, 3.82, 16.745], [2.182, 4.214, 17.924], [6.222, 3.872, 22.604], [2.268, 5.625, 22.235], [2.897, 1.881, 17.356], [1.015, 2.118, 20.648], [10.365, 3.815, 19.034], [8.96, 3.715, 17.057], [6.266, 5.62, 20.647], [2.98, 9.691, 17.835], [1.017, 5.618, 20.65], [5.75, 0.49, 15.305], [10.49, 2.312, 16.854], [3.414, 0.376, 22.654], [8.988, 2.117, 20.84], [5.02, 7.409, 19.056], [0.977, 7.369, 22.611], [0.973, 0.374, 22.605], [8.095, 1.772, 17.58], [6.01, 5.627, 18.514], [8.06, 3.859, 15.414], [10.104, 0.368, 21.13], [9.748, 3.328, 12.693], [0.605, 0.318, 15.284], [3.252, 1.275, 12.302], [6.948, 2.04, 15.424], [1.452, 4.754, 13.04], [9.856, 1.058, 14.187], [3.23, 10.422, 15.036], [6.153, 7.383, 12.843], [2.814, 3.569, 10.661], [3.582, 3.126, 12.301], [0.365, 7.474, 10.943], [5.721, 2.201, 11.744], [1.447, 6.956, 13.604], [8.455, 0.306, 15.172], [3.854, 7.602, 17.391], [6.953, 0.116, 12.627], [4.789, 10.142, 13.869], [7.847, 5.525, 14.367]]}, "structure_after_r2SCAN": {"cell_angstrom": [10.5, 10.5, 28.0], "elements": "Si O O Si O O Si O O O O O O O O O O O Si Si O Si O O O O Si Si O O Si O O Si Si O Si O Si Si O O O O Si Si O O O O O O O Si Si O O O Si Si Si O O Si O O O Si O O O Si O Hf Hf O Hf O O O Hf O O Hf O O O O O O Hf Hf Hf O O O O Hf O Hf Hf O O Hf Hf O O Hf O Hf Hf O Hf O Hf O Hf O O O O O Hf O O Hf O O O Hf O O O O O O O O O O O Hf O Hf O O Li Li O Li O Li Li O Li Li Li O Li Li Li Li", "tags": "110110010111001001101111011001000100010100000111100100100011011010001010111222122112212221121211222211121221122221121111221122121121211221221112111111111111111111", "positions_angstrom": [[5.084, 9.468, 11.037], [3.537, 6.623, 9.898], [6.627, 9.704, 5.481], [9.191, 2.063, 11.916], [7.559, 6.198, 12.454], [6.718, 4.893, 7.675], [4.509, 2.993, 8.388], [5.858, 2.963, 9.31], [7.6, 8.615, 7.773], [10.155, 0.736, 12.304], [3.996, 5.687, 12.422], [5.196, 0.311, 11.896], [5.556, 5.339, 5.338], [1.045, 4.351, 5.998], [3.96, 9.724, 9.9], [8.348, 3.036, 8.338], [1.243, 9.675, 5.612], [7.633, 4.717, 10.215], [0.414, 4.387, 11.962], [0.204, 8.68, 6.388], [4.639, 8.093, 11.799], [2.254, 10.134, 14.477], [2.126, 10.424, 12.779], [0.748, 9.507, 10.583], [4.457, 6.346, 7.457], [7.674, 1.844, 12.254], [3.469, 6.939, 11.509], [7.862, 9.688, 6.558], [9.864, 2.401, 6.301], [1.087, 3.788, 10.63], [4.021, 10.445, 8.498], [7.293, 3.114, 5.89], [2.915, 6.08, 5.365], [0.533, 2.335, 9.713], [3.371, 5.82, 8.52], [4.822, 3.277, 6.808], [7.117, 3.914, 8.919], [6.487, 9.129, 10.254], [1.555, 5.878, 6.254], [3.286, 4.39, 13.156], [3.652, 4.265, 8.938], [3.831, 10.454, 5.377], [1.917, 5.953, 7.835], [3.85, 1.557, 8.587], [6.113, 4.17, 6.336], [1.072, 0.244, 11.625], [8.329, 7.209, 10.026], [9.935, 5.646, 11.468], [8.527, 9.824, 17.226], [1.891, 1.73, 6.23], [5.171, 9.845, 7.516], [1.651, 1.466, 10.71], [8.015, 0.734, 7.046], [0.844, 2.901, 6.735], [8.303, 5.931, 11.099], [9.223, 9.119, 5.88], [2.683, 10.059, 7.662], [0.941, 3.118, 8.348], [10.422, 9.93, 9.206], [7.771, 8.609, 9.406], [2.395, 0.167, 6.175], [2.014, 7.347, 11.93], [2.293, 8.597, 14.774], [8.362, 2.306, 6.867], [0.207, 0.917, 8.782], [4.749, 7.971, 5.458], [0.517, 7.113, 5.997], [4.431, 6.442, 5.843], [8.887, 9.74, 9.695], [0.293, 8.938, 7.995], [9.536, 2.369, 10.387], [5.069, 9.499, 5.917], [5.831, 2.753, 16.543], [6.918, 2.657, 18.216], [10.111, 0.687, 16.592], [4.27, 9.477, 20.551], [5.387, 7.729, 20.84], [6.752, 0.726, 22.312], [10.965, 9.284, 16.777], [4.268, 5.982, 20.552], [5.385, 0.728, 20.837], [10.766, 7.713, 18.787], [7.941, 7.451, 18.058], [8.051, 9.471, 21.941], [4.27, 2.48, 20.55], [7.936, 4.519, 18.05], [9.52, 5.975, 20.552], [6.796, 2.472, 20.354], [9.195, 0.722, 22.363], [5.358, 5.861, 16.636], [9.544, 7.837, 16.91], [2.802, 9.476, 21.945], [1.412, 6.011, 18.253], [3.946, 4.23, 22.364], [6.881, 9.21, 13.34], [5.469, 4.192, 18.734], [9.195, 4.22, 22.362], [5.385, 4.23, 20.838], [9.2, 7.724, 22.369], [8.047, 2.471, 21.938], [7.56, 9.742, 15.059], [8.577, 7.862, 15.23], [5.928, 9.285, 16.47], [2.799, 2.478, 21.94], [4.766, 0.746, 16.43], [1.503, 4.228, 22.314], [9.522, 9.471, 20.551], [1.861, 9.265, 18.208], [10.468, 5.969, 16.768], [10.639, 7.723, 20.843], [10.635, 4.223, 20.838], [1.55, 9.466, 20.36], [8.05, 5.972, 21.941], [2.694, 7.456, 17.888], [6.84, 9.279, 18.225], [3.951, 7.73, 22.371], [1.724, 2.641, 18.142], [0.766, 0.777, 18.531], [3.633, 4.337, 14.733], [5.98, 0.738, 18.483], [6.798, 9.47, 20.356], [6.758, 7.724, 22.314], [4.322, 4.146, 16.597], [2.704, 4.543, 17.748], [6.753, 4.226, 22.312], [2.799, 5.978, 21.944], [3.417, 2.211, 17.14], [1.546, 2.472, 20.356], [10.856, 4.168, 18.746], [9.475, 4.057, 16.806], [6.797, 5.973, 20.356], [3.471, 10.03, 17.471], [1.548, 5.972, 20.358], [6.255, 0.812, 15.013], [11.006, 2.66, 16.559], [3.946, 0.729, 22.362], [9.519, 2.471, 20.548], [5.517, 7.762, 18.759], [1.508, 7.723, 22.319], [1.504, 0.728, 22.313], [8.647, 2.112, 17.409], [6.514, 5.988, 18.22], [8.537, 4.176, 15.188], [10.636, 0.722, 20.838], [9.985, 3.266, 12.748], [1.128, 0.607, 15.112], [3.626, 1.235, 12.817], [7.515, 2.337, 14.943], [1.631, 4.726, 13.008], [10.509, 1.66, 14.076], [3.715, 10.877, 14.68], [6.358, 7.524, 12.82], [2.834, 3.081, 10.76], [3.754, 3.063, 12.372], [0.516, 7.488, 10.994], [5.843, 2.221, 11.888], [1.832, 7.237, 13.764], [8.976, 0.712, 14.943], [4.324, 7.987, 17.034], [7.244, 0.026, 12.083], [5.313, 10.288, 13.721], [8.191, 5.852, 14.254]]}, "run_times": ["melt and quench of 2 cells with the learned potential PET-MAD, 64 runs (162 atoms): 2,382 to 5,534 s each on 4 vCPUs (AMD EPYC, Intel Xeon).", "r²SCAN relaxation, 125 runs (162 atoms): 84 to 815 s each on 16 vCPUs (AMD EPYC, Intel Xeon).", "HSE06 single point, 4 runs (162 atoms): 413 to 590 s each on 16 vCPUs (AMD EPYC)."]}